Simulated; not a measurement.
{"formula": "Ba2Au6GaSi", "space_group": "Fm-3m", "property": "electric field gradients and quadrupole couplings", "method": {"name": "r²SCAN", "program": "dft", "known_error": "These runs use's own PAW data, which differ from the ground state's."}, "notes": ["The gradients are for atoms at rest. Vzz is the tensor's principal value of largest size. A coupling is the size of eQVzz/h, for the isotope's tabulated quadrupole moment Q (Stone, IAEA, INDC(NDS)-0833, 2021).", "Spin–orbit coupling is left out, which can move the gradients at and beside Au. In our tests it moved some heavy elements' by next to nothing, and Bi's in Bi₂Se₃ by over half."], "structure": {"cell": {"a": 9.962}, "sites": [["Ba", "8c", 0.25, 0.25, 0.25], ["Au", "24e", 0.2545, 0, 0], ["Ga", "4a", 0, 0, 0], ["Si", "4b", 0.5, 0.5, 0.5]], "relaxed_in": "r²SCAN", "starting_structure": "a calculated one from the Alexandria database"}, "values": {"sites": {"Ba": {"Vzz_1e21_V_per_m2": 0.0}, "Au": {"Vzz_1e21_V_per_m2": -31.7, "asymmetry": 0.0, "Vzz_axis": "along ⟨100⟩ (along its bonds to Ga and Si)", "isotope": "197Au", "quadrupole_coupling_size_MHz": 419, "highest_NQR_line_MHz": 210}, "Ga": {"Vzz_1e21_V_per_m2": 0.0}, "Si": {"Vzz_1e21_V_per_m2": 0.0}}}, "ground_state": {"method": "r²SCAN", "program": "dft", "energy_above_hull_meV_per_atom": 92, "magnetic_order": "none"}, "notes_on_the_results": {"notes": ["Among the atoms of Au, Vzz lies along 3 different directions.", "By Löwdin's projections in the DFT code, Au's d orbitals hold 9.70 electrons, and dxy + dx²−y² − (dxz + dyz)/2 − dz² is +0.11, with z along the axis of Vzz. These counts move charge from anions to cations, so they compare only between sites with like neighbours, and to about 0.03 electron. A positive imbalance makes Vzz more positive, but uneven p orbitals, which aren't counted, often outweigh it.", "The gradient at Au is less sure than the known error says. Those of linear gold(I) were 11 to 38% too small, and those of square-planar gold(III) up to 1.9 mm/s off, most of all where the measured one is near zero."]}, "run_times": {"this_property": ["r²SCAN single point with electric field gradients (10 atoms, 12×12×12 k-mesh): 70 s on 4 vCPUs (Intel Xeon).", "r²SCAN single point with electric field gradients on a coarser k-mesh as a check (10 atoms, 9×9×9 k-mesh): 31 s on 4 vCPUs (Intel Xeon).", "r²SCAN single point (10 atoms, 7×7×7 k-mesh): 11 s on 4 vCPUs (AMD EPYC).", "Together these used 7.5 vCPU-minutes."]}}